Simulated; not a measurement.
{"formula": "Ga5P3Se3", "space_group": "Pmm2", "property": "piezoelectric response", "method": {"name": "r²SCAN, from the Berry phases and stresses of strained cells, the Born charges and the vibrations at Γ, at 0 K", "program": "dft", "known_error": "In our tests of r²SCAN on three crystals like wurtzite, d₃₃ was 2 to 20% from the measured one, and a soft crystal's coefficients, or those whose electrons' and atoms' parts largely cancel, can be much further off."}, "notes": ["The coefficients are the independent ones of one domain, in Voigt's notation, with x along a and y in the plane of a and b. e is for a held strain, and d for a free crystal. Both change sign in the inverted crystal."], "caution": "Some of these results are doubtful; see the notes after them.", "values": {"largest_longitudinal_e_C_per_m2": 0.22, "largest_longitudinal_d_pC_per_N": 1.9, "largest_shear_d_pC_per_N": 4.1, "size_of_hydrostatic_d_pC_per_N": 1.3, "largest_longitudinal_g_mV_m_per_N": 19.0, "largest_thickness_coupling_k2_percent": 0.4, "largest_shear_thickness_coupling_k2_percent": 0.8, "largest_clamped_film_e31f_C_per_m2": 0.15, "largest_harvesting_figure_GPa": 0.23, "e_C_per_m2": {"e15": 0.21, "e24": 0.14, "e31": 0.14, "e32": 0.06, "e33": 0.04}, "d_pC_per_N": {"d15": 4.1, "d24": 3.2, "d31": 1.1, "d32": 0.5, "d33": -0.3}, "elastic_constants_GPa": {"C11": 135, "C12": 14.6, "C13": 39.5, "C22": 123, "C23": 38.1, "C33": 95.0, "C44": 41.9, "C55": 50.8, "C66": 18.9}}, "structure": {"cell": {"a": 3.86, "b": 11.578, "c": 5.509}, "sites": [["Ga", "1a", 0, 0, 0], ["Ga", "2g", 0, 0.3365, 0.0084], ["Ga", "2h", 0.5, 0.1632, 0.4969], ["P", "1c", 0.5, 0, 0.7516], ["P", "2g", 0, 0.1667, 0.2493], ["Se", "1b", 0, 0.5, 0.2591], ["Se", "2h", 0.5, 0.3412, 0.7306]], "relaxed_in": "r²SCAN", "starting_structure": "a calculated one, made by putting other elements into a structure from the Materials Project or the Crystallography Open Database and relaxing it with the learned potential PET-OMat"}, "ground_state": {"method": "r²SCAN", "program": "dft", "energy_above_hull_meV_per_atom": 6, "magnetic_order": "none"}, "notes_on_the_results": {"notes": ["The longitudinal e is largest in size along (x, y, z) = (0.80, 0.00, 0.60), at +0.22 C/m². Of that, +0.80 comes from the electrons with the atoms held, and −0.58 from the atoms' shifts.", "A plate's most nearly longitudinal thickness vibration has a coupling k² of up to 0.4%, with the plate's normal along (x, y, z) = (0.77, 0.00, 0.64). Along it, the static permittivity with the cell held is 11.3, and the stiffness against stretching is 131 GPa. A shear thickness vibration's k² is up to 0.8%, with the normal along a. Its motion is along (x, y, z) = (0.00, 0.00, 1.00), with an e of 0.21 C/m² in size and a stiffness at zero field of 50.8 GPa. The static permittivity along that normal is 11.9.", "In a film that its substrate holds in the plane, the transverse coefficient e₃₁,f, which is the charge on its faces for a stretch in the plane, is up to 0.15 C/m² in size, with the film's normal along (x, y, z) = (0.82, 0.00, 0.58). With that normal, e₃₁,f is −0.15 C/m² for a stretch along (x, y, z) = (−0.58, 0.00, 0.82), against −0.01 for one across that. Of the −0.15, −0.57 comes from the electrons with the atoms held, and +0.42 from the atoms' shifts, to which the vibration at 203 cm⁻¹ (54% Se and 45% Ga, by kinetic energy) gives +0.30. The harvesting figure e₃₁,f²/ε is up to 0.23 GPa, with the normal along (x, y, z) = (0.81, 0.00, 0.58), where the film's relative permittivity is 11.5.", "In size, the largest longitudinal d is 1.9 pC/N, along (x, y, z) = (0.83, 0.00, 0.56). The largest voltage coefficient g of a plate with electrodes on its faces, which is d over the free crystal's permittivity, both along its normal, is 19.0 mV m/N, along (x, y, z) = (0.81, 0.00, 0.58). The largest shear coefficient of any cut is 4.1 pC/N in size, with the field along a, and the shear in a plane that contains the field. The hydrostatic coefficient, which is the polarisation that an equal pressure on all sides gives, is 1.3 pC/N in size. For a field along the polar axis, in whichever sense gives the larger result, the least of the three principal strain coefficients is −0.3 pC/N. That is no further from zero than its error of 0.8 pC/N, so its sign isn't settled.", "The electrons' and the atoms' parts largely cancel, so e and the figures that follow from it are rough.", "The remaining notes are on the crystal's structure and ground state.", "At its size, the gap in r²SCAN is typically 20 to 40% too narrow, by our tests, and can be under half the real one."]}, "run_times": {"this_property": ["r²SCAN DFPT Γ-point phonons, permittivity and Born charges with their ground state (11 atoms, 100 k-points, 384-point k-mesh for the density and further k-points of its own for the field's response): 87 s on 16 vCPUs (AMD EPYC).", "r²SCAN single point with Berry-phase polarisation, 7 runs (11 atoms, 162 k-points): 17 to 34 s each on 4 vCPUs (AMD EPYC), summing to 3.4 min.", "Together these used 37 vCPU-minutes."]}}